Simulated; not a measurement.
{"formula": "Ca2Ge7O16", "space_group": "P-4b2", "property": "quasiparticle band gap", "method": {"name": "G₀W₀ from r²SCAN, without phonons or spin–orbit coupling, but for the values that name the coupling", "program": "dft", "known_error": "In our tests on 25 oxides such as SnO₂, CaO and LaAlO₃, G₀W₀ from r²SCAN missed 12 measured band gaps by 0.4 eV on average, either way, and lay 0.3 above 13 edges of absorption."}, "notes": ["For the gap with spin–orbit coupling, each band edge is moved as the coupling moves it in r²SCAN.", "Excitons absorb light below this gap: by some tens of meV in a covalent semiconductor, by up to several tenths of an eV in an oxide, and by 1 to 4 eV where molecular ions or separate groups, such as NO₂⁻ or VO₄³⁻, hold them.", "The DFT code gives the quasiparticle levels, and our own scripts extrapolate them in plane waves and k-points and interpolate them onto a denser mesh of k-points.", "Coordinates of k are in the reciprocal axes of the conventional cell."], "caution": "Some of these results are doubtful; see the notes after them.", "values": {"band_gap_eV": 5.99, "gap_type": "indirect, but nearly direct", "valence_top_at": "near k = (0.5, 0.5, 0.25)", "conduction_bottom_at": "Γ", "least_direct_gap_eV": 6.03, "least_direct_gap_at": "Γ", "numerical_error_eV": 0.07, "quasiparticle_weight_at_valence_top": 0.79, "quasiparticle_weight_at_conduction_bottom": 0.84, "gap_between_the_same_states_in_r²SCAN_eV": 3.85, "gap_between_the_same_states_with_bare_exchange_eV": 13.8, "band_gap_with_spin_orbit_eV": 5.99, "least_direct_gap_with_spin_orbit_eV": 6.03}, "measured": ["Measured: optical gap 5.5 eV (powder, diffuse reflectance)."], "structure": {"cell": {"a": 11.372, "c": 4.651}, "sites": [["Ca", "4g", 0.1648, 0.6648, 0], ["Ge", "2d", 0, 0.5, 0.5], ["Ge", "4g", 0.3664, 0.8664, 0], ["Ge", "8i", 0.0666, 0.1875, 0.4904], ["O", "8i", 0.001, 0.3833, 0.2519], ["O", "8i", 0.0279, 0.2806, 0.7759], ["O", "8i", 0.0678, 0.8598, 0.3387], ["O", "8i", 0.1698, 0.2343, 0.2311]], "relaxed_in": "r²SCAN", "starting_structure": "a measured one from the Crystallography Open Database"}, "ground_state": {"method": "r²SCAN", "program": "dft", "energy_above_hull_meV_per_atom": 2, "band_gap_eV": 3.85, "magnetic_order": "none"}, "notes_on_the_results": {"notes": ["Other k-points, in another valley or along a flat band, lie so near an edge in energy that whether the gap is direct is too close to tell. Taken at face value, the valence band is 0.04 eV lower at Γ than at a point near k = (0.5, 0.5, 0.25).", "On 8 k-points, with the screening and the empty bands cut off at 100 eV, G₀W₀'s gap is an unconverged 5.65 eV. Extrapolating the mesh, from 4 and 8 points, changes that by 0.00 eV. Extrapolating the basis, by runs with harder PAW files and cutoffs of up to 260 eV on a coarser mesh, and by a remainder that is fitted to higher cutoffs in small cells, changes it by +0.35 eV. The numerical error is about ±0.07 eV, mostly from the basis.", "Spin–orbit coupling changes r²SCAN's gap by under 0.02 eV."]}, "run_times": {"this_property": ["G₀W₀@r²SCAN quasiparticle energies with their ground state, 4 runs (50 atoms): from 51 s (2 k-points, 1,684 bands, 105 eV screening cutoff) to 2.5 min (8 k-points, 1,580 bands, 100 eV screening cutoff) on 16 vCPUs, summing to 6.7 min.", "G₀W₀@r²SCAN quasiparticle energies with their ground state (50 atoms, 2 k-points, 1,580 bands, 100 eV screening cutoff): 56 s on 4 vCPUs (AMD EPYC).", "G₀W₀@r²SCAN quasiparticle energies with their ground state (50 atoms, 2 k-points, 5,941 bands, 260 eV screening cutoff): 3.6 min on 60 vCPUs (Intel Xeon).", "r²SCAN single point with band energies (50 atoms, 16 k-points, bands at 2 k-points): 53 s on 4 vCPUs (Intel Xeon Platinum 8175M).", "r²SCAN+SOC single point with band energies (50 atoms, 16 k-points, with a search for the band edges over many further k-points): 1.9 min on 16 vCPUs (Intel Xeon 6975P-C).", "Together these used 6.0 vCPU-hours."]}}